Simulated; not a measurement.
{"material": "amorphous La₀.₇Mg₀.₃O₁.₃₅ on 4H-SiC", "family": "amorphous insulators on GaN and silicon carbide", "design": {"channel": "4H-SiC", "host": "La", "guest": "Mg", "share": 0.3, "nitrogen": 0}, "what": "one periodic stack of amorphous La₀.₇Mg₀.₃O₁.₃₅ and 4H-SiC(0001), with two interfaces", "formula": "La28Mg12C120H24O66Si120", "method": "Quenched from the melt with the learned potential PET-MAD, and partly relaxed in r²SCAN with the channel's inner planes held. The barriers use this stack's line-up, HSE06 edges for the channel, and dielectric-dependent PBE0 edges for the vibrating glass. The channel is two mirrored halves, whose backs are capped with hydrogen and face each other across a gap.", "check_against_measurements": {"summary": "Barriers for holes were compared with 18 photoemission values from three groups, mostly of simple oxides on GaN. A change of insulator within one group's values was 0.63 eV off, against 1.03 eV for predicting no change, but among the metal oxides alone it was hardly better than predicting no change. Barriers for electrons failed the same check (1.6 eV off, no better than no change), and oxynitrides, the interface's own dipole and the other properties are unchecked.", "properties": {"barrier for holes": {"bar": "missed, with an error in a change of 0.63 eV, where 0.5 was allowed and predicting no change gives 1.03", "least_change_taken_as_resolved": "0.65 eV"}}, "failed": {"barrier for electrons": "an error in a change of 1.63 eV, against a bar of 0.50 and 1.60 for predicting no change"}}, "known_limit": "Against 12 measured cases on GaN and SiC, ten of this method's conduction edges were within about 0.8 eV, as often high as low. MgO's was about 3 eV too low, and that of an oxide of Al and Ti 1.5 eV too high. So a change in the barrier for electrons between insulators was no better than predicting none.", "caveats": ["By our own rule, a cell is partly crystallised if its cations' strongest Bragg peak is over half a perfect crystal's. Glassy ones have 0.15 to 0.4 of it, and some lie between.", "The hybrid's gaps of these glasses can miss those of real films by about 2 eV either way. Silica's is 9.9 eV against a measured 8.9 (Afanas'ev and Stesmans, 2000), and MgO's barriers on GaN are 2.3 eV for holes and 0.1 for electrons, against a measured 1.2 and 2.8 (Supardan and colleagues, 2019)."], "quench_ps": 13.8, "partly_crystallised": false, "strongest_bragg_peak_of_the_cations": 0.217, "barriers_ev": {"electrons": -0.266, "holes": 2.318}, "r2scan_gap_at_one_k_point_ev": 1.199, "largest_force_left_ev_angstrom": 0.035, "structure_from_learned_potential": {"lattice_angstrom": [[9.228, 5.328, 0.0], [-9.228, 5.328, 0.0], [0.0, 0.0, 46.799]], "sites_fractional": [["Si", 0.001, 0.5042, 0.5862], ["Si", 0.1692, 0.8361, 0.586], ["Si", 0.9952, 0.0016, 0.5844], ["Si", 0.1684, 0.3343, 0.5861], ["Si", 0.335, 0.6639, 0.5864], ["Si", 0.3326, 0.1651, 0.5857], ["Si", 0.5012, 0.5, 0.5868], ["Si", 0.6656, 0.8335, 0.581], ["Si", 0.5017, 0.0014, 0.5877], ["Si", 0.6682, 0.3363, 0.5868], ["Si", 0.8356, 0.6726, 0.5861], ["Si", 0.8359, 0.1738, 0.5857], ["C", 0.169, 0.6684, 0.5727], ["C", 0.3361, 0.0003, 0.5723], ["C", 0.1658, 0.1669, 0.5722], ["C", 0.3351, 0.4994, 0.5722], ["C", 0.4977, 0.8339, 0.5722], ["C", 0.5006, 0.3336, 0.5726], ["C", 0.6671, 0.6668, 0.5718], ["C", 0.8309, 0.0041, 0.571], ["C", 0.6667, 0.1685, 0.5729], ["C", 0.8342, 0.5035, 0.5726], ["C", 0.0019, 0.8367, 0.572], ["C", 0.0026, 0.3375, 0.5722], ["Si", 0.167, 0.6668, 0.5323], ["Si", 0.3341, 0.0, 0.5321], ["Si", 0.1668, 0.1669, 0.532], ["Si", 0.3334, 0.4996, 0.5321], ["Si", 0.4992, 0.8336, 0.5317], ["Si", 0.5001, 0.3333, 0.5323], ["Si", 0.6665, 0.6661, 0.5315], ["Si", 0.8328, 0.0008, 0.531], ["Si", 0.6662, 0.167, 0.5324], ["Si", 0.8334, 0.5004, 0.5322], ["Si", 0.0007, 0.8338, 0.5319], ["Si", 0.0005, 0.3343, 0.532], ["C", 0.1667, 0.5, 0.5184], ["C", 0.3333, 0.8333, 0.5184], ["C", 0.1667, 1.0, 0.5184], ["C", 0.3333, 0.3333, 0.5184], ["C", 0.5, 0.6667, 0.5184], ["C", 0.5, 0.1667, 0.5184], ["C", 0.6667, 0.5, 0.5184], ["C", 0.8333, 0.8333, 0.5184], ["C", 0.6667, 1.0, 0.5184], ["C", 0.8333, 0.3333, 0.5184], ["C", 0.0, 0.6667, 0.5184], ["C", 0.0, 0.1667, 0.5184], ["Si", 0.1667, 0.5, 0.478], ["Si", 0.3333, 0.8333, 0.478], ["Si", 0.1667, 1.0, 0.478], ["Si", 0.3333, 0.3333, 0.478], ["Si", 0.5, 0.6667, 0.478], ["Si", 0.5, 0.1667, 0.478], ["Si", 0.6667, 0.5, 0.478], ["Si", 0.8333, 0.8333, 0.478], ["Si", 0.6667, 1.0, 0.478], ["Si", 0.8333, 0.3333, 0.478], ["Si", 0.0, 0.6667, 0.478], ["Si", 0.0, 0.1667, 0.478], ["C", 0.1667, 0.6667, 0.4645], ["C", 0.3333, 0.0, 0.4645], ["C", 0.1667, 0.1667, 0.4645], ["C", 0.3333, 0.5, 0.4645], ["C", 0.5, 0.8333, 0.4645], ["C", 0.5, 0.3333, 0.4645], ["C", 0.6667, 0.6667, 0.4645], ["C", 0.8333, 0.0, 0.4645], ["C", 0.6667, 0.1667, 0.4645], ["C", 0.8333, 0.5, 0.4645], ["C", 0.0, 0.8333, 0.4645], ["C", 0.0, 0.3333, 0.4645], ["Si", 0.1667, 0.6667, 0.4242], ["Si", 0.3333, 0.0, 0.4242], ["Si", 0.1667, 0.1667, 0.4242], ["Si", 0.3333, 0.5, 0.4242], ["Si", 0.5, 0.8333, 0.4242], ["Si", 0.5, 0.3333, 0.4242], ["Si", 0.6667, 0.6667, 0.4242], ["Si", 0.8333, 0.0, 0.4242], ["Si", 0.6667, 0.1667, 0.4242], ["Si", 0.8333, 0.5, 0.4242], ["Si", 0.0, 0.8333, 0.4242], ["Si", 0.0, 0.3333, 0.4242], ["C", 1.0, 0.5, 0.4108], ["C", 0.1667, 0.8333, 0.4108], ["C", 0.0, 0.0, 0.4108], ["C", 0.1667, 0.3333, 0.4108], ["C", 0.3333, 0.6667, 0.4108], ["C", 0.3333, 0.1667, 0.4108], ["C", 0.5, 0.5, 0.4108], ["C", 0.6667, 0.8333, 0.4108], ["C", 0.5, 1.0, 0.4108], ["C", 0.6667, 0.3333, 0.4108], ["C", 0.8333, 0.6667, 0.4108], ["C", 0.8333, 0.1667, 0.4108], ["Si", 1.0, 0.5, 0.3704], ["Si", 0.1667, 0.8333, 0.3704], ["Si", 0.0, 0.0, 0.3704], ["Si", 0.1667, 0.3333, 0.3704], ["Si", 0.3333, 0.6667, 0.3704], ["Si", 0.3333, 0.1667, 0.3704], ["Si", 0.5, 0.5, 0.3704], ["Si", 0.6667, 0.8333, 0.3704], ["Si", 0.5, 1.0, 0.3704], ["Si", 0.6667, 0.3333, 0.3704], ["Si", 0.8333, 0.6667, 0.3704], ["Si", 0.8333, 0.1667, 0.3704], ["C", 0.1667, 0.6667, 0.3569], ["C", 0.3333, 0.0, 0.3569], ["C", 0.1667, 0.1667, 0.3569], ["C", 0.3333, 0.5, 0.3569], ["C", 0.5, 0.8333, 0.3569], ["C", 0.5, 0.3333, 0.3569], ["C", 0.6667, 0.6667, 0.3569], ["C", 0.8333, 0.0, 0.3569], ["C", 0.6667, 0.1667, 0.3569], ["C", 0.8333, 0.5, 0.3569], ["C", 0.0, 0.8333, 0.3569], ["C", 0.0, 0.3333, 0.3569], ["H", 0.1667, 0.6667, 0.334], ["H", 0.3333, 0.0, 0.334], ["H", 0.1667, 0.1667, 0.334], ["H", 0.3333, 0.5, 0.334], ["H", 0.5, 0.8333, 0.334], ["H", 0.5, 0.3333, 0.334], ["H", 0.6667, 0.6667, 0.334], ["H", 0.8333, 0.0, 0.334], ["H", 0.6667, 0.1667, 0.334], ["H", 0.8333, 0.5, 0.334], ["H", 0.0, 0.8333, 0.334], ["H", 0.0, 0.3333, 0.334], ["Si", 0.9932, 0.4943, 0.0002], ["Si", 0.166, 0.836, 0.9992], ["Si", 0.0019, 0.0046, 0.0004], ["Si", 0.1728, 0.3418, 0.0004], ["Si", 0.3311, 0.6695, 0.0004], ["Si", 0.3331, 0.1731, 0.9997], ["Si", 0.5054, 0.5003, 0.9996], ["Si", 0.6655, 0.8339, 0.9987], ["Si", 0.4983, 0.0005, 0.9988], ["Si", 0.6656, 0.3276, 0.0006], ["Si", 0.833, 0.6634, 0.9992], ["Si", 0.8376, 0.1667, 0.9986], ["C", 0.1626, 0.6662, 0.0129], ["C", 0.3329, 0.003, 0.0125], ["C", 0.1674, 0.1711, 0.0136], ["C", 0.3398, 0.506, 0.0132], ["C", 0.4995, 0.8349, 0.0127], ["C", 0.5014, 0.3339, 0.0136], ["C", 0.669, 0.6688, 0.0126], ["C", 0.8324, 0.9993, 0.0128], ["C", 0.6683, 0.1628, 0.0129], ["C", 0.8302, 0.4979, 0.0137], ["C", 0.999, 0.8338, 0.0125], ["C", 0.001, 0.3328, 0.0133], ["Si", 0.1658, 0.6667, 0.0536], ["Si", 0.3333, 0.0005, 0.0533], ["Si", 0.1667, 0.1674, 0.0539], ["Si", 0.3348, 0.5012, 0.0537], ["Si", 0.5002, 0.8339, 0.0535], ["Si", 0.5001, 0.3335, 0.0538], ["Si", 0.6671, 0.6671, 0.0534], ["Si", 0.8329, 0.9999, 0.0535], ["Si", 0.6671, 0.1656, 0.0535], ["Si", 0.8327, 0.4998, 0.0539], ["Si", 0.9998, 0.8332, 0.0534], ["Si", 0.9998, 0.3328, 0.0537], ["C", 0.1667, 0.5, 0.0671], ["C", 0.3333, 0.8333, 0.0671], ["C", 0.1667, 1.0, 0.0671], ["C", 0.3333, 0.3333, 0.0671], ["C", 0.5, 0.6667, 0.0671], ["C", 0.5, 0.1667, 0.0671], ["C", 0.6667, 0.5, 0.0671], ["C", 0.8333, 0.8333, 0.0671], ["C", 0.6667, 1.0, 0.0671], ["C", 0.8333, 0.3333, 0.0671], ["C", 0.0, 0.6667, 0.0671], ["C", 0.0, 0.1667, 0.0671], ["Si", 0.1667, 0.5, 0.1076], ["Si", 0.3333, 0.8333, 0.1076], ["Si", 0.1667, 1.0, 0.1076], ["Si", 0.3333, 0.3333, 0.1076], ["Si", 0.5, 0.6667, 0.1076], ["Si", 0.5, 0.1667, 0.1076], ["Si", 0.6667, 0.5, 0.1076], ["Si", 0.8333, 0.8333, 0.1076], ["Si", 0.6667, 1.0, 0.1076], ["Si", 0.8333, 0.3333, 0.1076], ["Si", 0.0, 0.6667, 0.1076], ["Si", 0.0, 0.1667, 0.1076], ["C", 0.1667, 0.6667, 0.1211], ["C", 0.3333, 0.0, 0.1211], ["C", 0.1667, 0.1667, 0.1211], ["C", 0.3333, 0.5, 0.1211], ["C", 0.5, 0.8333, 0.1211], ["C", 0.5, 0.3333, 0.1211], ["C", 0.6667, 0.6667, 0.1211], ["C", 0.8333, 0.0, 0.1211], ["C", 0.6667, 0.1667, 0.1211], ["C", 0.8333, 0.5, 0.1211], ["C", 0.0, 0.8333, 0.1211], ["C", 0.0, 0.3333, 0.1211], ["Si", 0.1667, 0.6667, 0.1614], ["Si", 0.3333, 0.0, 0.1614], ["Si", 0.1667, 0.1667, 0.1614], ["Si", 0.3333, 0.5, 0.1614], ["Si", 0.5, 0.8333, 0.1614], ["Si", 0.5, 0.3333, 0.1614], ["Si", 0.6667, 0.6667, 0.1614], ["Si", 0.8333, 0.0, 0.1614], ["Si", 0.6667, 0.1667, 0.1614], ["Si", 0.8333, 0.5, 0.1614], ["Si", 0.0, 0.8333, 0.1614], ["Si", 0.0, 0.3333, 0.1614], ["C", 1.0, 0.5, 0.1747], ["C", 0.1667, 0.8333, 0.1747], ["C", 0.0, 0.0, 0.1747], ["C", 0.1667, 0.3333, 0.1747], ["C", 0.3333, 0.6667, 0.1747], ["C", 0.3333, 0.1667, 0.1747], ["C", 0.5, 0.5, 0.1747], ["C", 0.6667, 0.8333, 0.1747], ["C", 0.5, 1.0, 0.1747], ["C", 0.6667, 0.3333, 0.1747], ["C", 0.8333, 0.6667, 0.1747], ["C", 0.8333, 0.1667, 0.1747], ["Si", 1.0, 0.5, 0.2152], ["Si", 0.1667, 0.8333, 0.2152], ["Si", 0.0, 0.0, 0.2152], ["Si", 0.1667, 0.3333, 0.2152], ["Si", 0.3333, 0.6667, 0.2152], ["Si", 0.3333, 0.1667, 0.2152], ["Si", 0.5, 0.5, 0.2152], ["Si", 0.6667, 0.8333, 0.2152], ["Si", 0.5, 1.0, 0.2152], ["Si", 0.6667, 0.3333, 0.2152], ["Si", 0.8333, 0.6667, 0.2152], ["Si", 0.8333, 0.1667, 0.2152], ["C", 0.1667, 0.6667, 0.2287], ["C", 0.3333, 0.0, 0.2287], ["C", 0.1667, 0.1667, 0.2287], ["C", 0.3333, 0.5, 0.2287], ["C", 0.5, 0.8333, 0.2287], ["C", 0.5, 0.3333, 0.2287], ["C", 0.6667, 0.6667, 0.2287], ["C", 0.8333, 0.0, 0.2287], ["C", 0.6667, 0.1667, 0.2287], ["C", 0.8333, 0.5, 0.2287], ["C", 0.0, 0.8333, 0.2287], ["C", 0.0, 0.3333, 0.2287], ["H", 0.1667, 0.6667, 0.2515], ["H", 0.3333, 0.0, 0.2515], ["H", 0.1667, 0.1667, 0.2515], ["H", 0.3333, 0.5, 0.2515], ["H", 0.5, 0.8333, 0.2515], ["H", 0.5, 0.3333, 0.2515], ["H", 0.6667, 0.6667, 0.2515], ["H", 0.8333, 0.0, 0.2515], ["H", 0.6667, 0.1667, 0.2515], ["H", 0.8333, 0.5, 0.2515], ["H", 0.0, 0.8333, 0.2515], ["H", 0.0, 0.3333, 0.2515], ["O", 0.3897, 0.7534, 0.8086], ["O", 0.3351, 0.2034, 0.8496], ["O", 0.3295, 0.1873, 0.9648], ["O", 0.1898, 0.3659, 0.9659], ["La", 0.9493, 0.0773, 0.7687], ["La", 0.5503, 0.1957, 0.8578], ["O", 0.005, 0.015, 0.9653], ["La", 0.717, 0.9543, 0.6452], ["O", 0.0394, 0.2301, 0.8344], ["O", 0.0495, 0.7482, 0.677], ["O", 0.8884, 0.1706, 0.8958], ["La", 0.1029, 0.983, 0.6522], ["O", 0.6611, 0.8322, 0.9631], ["O", 0.2726, 0.2092, 0.6722], ["O", 0.7816, 0.0033, 0.7321], ["O", 0.3568, 0.9552, 0.6871], ["O", 0.8866, 0.9393, 0.6791], ["O", 0.6877, 0.3465, 0.753], ["Mg", 0.411, 0.4039, 0.8613], ["O", 0.6722, 0.3403, 0.6216], ["La", 0.062, 0.4427, 0.7262], ["La", 0.0699, 0.8223, 0.7947], ["O", 0.187, 0.4866, 0.9082], ["O", 0.3854, 0.1974, 0.7315], ["Mg", 0.5668, 0.3902, 0.7219], ["O", 0.8488, 0.1631, 0.963], ["Mg", 0.8166, 0.5649, 0.756], ["O", 0.3221, 0.6752, 0.9651], ["O", 0.0878, 0.9983, 0.9093], ["O", 0.8406, 0.6686, 0.8953], ["La", 0.406, 0.7449, 0.8627], ["O", 0.5147, 0.7784, 0.7432], ["O", 0.171, 0.8383, 0.6208], ["La", 0.2105, 0.4574, 0.8019], ["O", 0.8304, 0.6536, 0.9635], ["O", 0.9995, 0.5056, 0.6213], ["O", 0.1607, 0.0839, 0.7915], ["O", 0.4085, 0.447, 0.7854], ["O", 0.6247, 0.4916, 0.8446], ["La", 0.3205, 0.0351, 0.9324], ["Mg", 0.9061, 0.1062, 0.7002], ["Mg", 0.2656, 0.2571, 0.7117], ["O", 0.2492, 0.5597, 0.7561], ["O", 0.1284, 0.4718, 0.674], ["Mg", 0.43, 0.5559, 0.7462], ["O", 0.1662, 0.8391, 0.9638], ["O", 0.5208, 0.4999, 0.9641], ["O", 0.0445, 0.6241, 0.8485], ["O", 0.571, 0.9857, 0.8536], ["O", 0.5071, 0.5028, 0.6212], ["O", 0.8384, 0.593, 0.7987], ["La", 0.4028, 0.2062, 0.7784], ["O", 0.9759, 0.4798, 0.9656], ["O", 0.3458, 0.6619, 0.6209], ["La", 0.5615, 0.9944, 0.7145], ["O", 0.9665, 0.9984, 0.6184], ["Mg", 0.5481, 0.9569, 0.8113], ["La", 0.8395, 0.5415, 0.6542], ["O", 0.3035, 0.5015, 0.849], ["La", 0.4932, 0.1887, 0.6558], ["La", 0.1313, 0.8595, 0.7215], ["O", 0.4915, 0.9987, 0.9634], ["La", 0.0709, 0.8279, 0.8748], ["Mg", 0.8311, 0.5295, 0.8396], ["La", 0.8094, 0.009, 0.8517], ["La", 0.2611, 0.7468, 0.6565], ["O", 0.6443, 0.5821, 0.7471], ["O", 0.9927, 0.322, 0.773], ["La", 0.6299, 0.6297, 0.804], ["O", 0.846, 0.1816, 0.6205], ["O", 0.8356, 0.6842, 0.6205], ["La", 0.6703, 0.0562, 0.9297], ["O", 0.7544, 0.0389, 0.8019], ["O", 0.6607, 0.3097, 0.9661], ["Mg", 0.0125, 0.349, 0.6403], ["O", 0.1674, 0.3366, 0.6209], ["O", 0.9478, 0.8468, 0.7557], ["O", 0.6322, 0.8014, 0.9027], ["O", 0.5532, 0.8209, 0.6817], ["La", 0.3521, 0.4567, 0.6579], ["O", 0.0031, 0.6219, 0.7375], ["La", 0.7022, 0.7722, 0.7154], ["La", 0.129, 0.6368, 0.936], ["Mg", 0.1467, 0.1247, 0.8322], ["La", 0.6594, 0.4337, 0.9305], ["La", 0.4437, 0.6097, 0.9333], ["O", 0.2753, 0.8297, 0.8975], ["La", 0.78, 0.2845, 0.7924], ["O", 0.2727, 0.8883, 0.7622], ["O", 0.6381, 0.4031, 0.6825], ["O", 0.5042, 0.4815, 0.8986], ["Mg", 0.6634, 0.653, 0.8768], ["O", 0.9956, 0.9174, 0.8372], ["O", 0.7988, 0.3331, 0.8435], ["La", 0.0321, 0.3933, 0.8675], ["O", 0.3266, 0.1535, 0.6201], ["O", 0.5629, 0.1898, 0.9085], ["O", 0.0756, 0.2177, 0.7235], ["O", 0.6403, 0.7611, 0.8439], ["La", 0.8538, 0.8347, 0.9344], ["O", 0.5092, 0.9966, 0.6226], ["O", 0.7545, 0.1343, 0.6814], ["La", 0.0735, 0.2128, 0.9321], ["O", 0.5352, 0.1314, 0.8059], ["O", 0.4107, 0.4649, 0.7093], ["Mg", 0.3555, 0.7625, 0.7672]]}, "structure_after_r2scan": {"lattice_angstrom": [[9.228, 5.328, 0.0], [-9.228, 5.328, 0.0], [0.0, 0.0, 46.799]], "sites_fractional": [["Si", 0.0006, 0.5034, 0.5866], ["Si", 0.1694, 0.8351, 0.5861], ["Si", 0.9954, 0.0006, 0.5846], ["Si", 0.1678, 0.3329, 0.586], ["Si", 0.3348, 0.662, 0.5865], ["Si", 0.3322, 0.1649, 0.5859], ["Si", 0.5, 0.4982, 0.587], ["Si", 0.6658, 0.8324, 0.5761], ["Si", 0.5021, 0.002, 0.5872], ["Si", 0.6652, 0.3331, 0.5867], ["Si", 0.8367, 0.6731, 0.5863], ["Si", 0.8342, 0.173, 0.586], ["C", 0.169, 0.6674, 0.573], ["C", 0.3358, 1.0, 0.5725], ["C", 0.1652, 0.1658, 0.5723], ["C", 0.3348, 0.4985, 0.5723], ["C", 0.4984, 0.833, 0.5724], ["C", 0.4996, 0.3331, 0.5726], ["C", 0.6669, 0.6656, 0.572], ["C", 0.8307, 0.0032, 0.5711], ["C", 0.6666, 0.1678, 0.5726], ["C", 0.8331, 0.5025, 0.5733], ["C", 0.0022, 0.8362, 0.5722], ["C", 0.0016, 0.3364, 0.5726], ["Si", 0.1667, 0.6661, 0.5324], ["Si", 0.3341, 0.0004, 0.5323], ["Si", 0.167, 0.1665, 0.5321], ["Si", 0.3329, 0.4989, 0.5322], ["Si", 0.4986, 0.8334, 0.5311], ["Si", 0.4994, 0.3329, 0.5324], ["Si", 0.6665, 0.6651, 0.531], ["Si", 0.8334, 0.0014, 0.5305], ["Si", 0.6663, 0.1673, 0.5323], ["Si", 0.8336, 0.5004, 0.5325], ["Si", 0.0012, 0.8337, 0.532], ["Si", 0.0002, 0.3344, 0.5322], ["C", 0.1667, 0.5, 0.5184], ["C", 0.3333, 0.8333, 0.5184], ["C", 0.1667, 1.0, 0.5184], ["C", 0.3333, 0.3333, 0.5184], ["C", 0.5, 0.6667, 0.5184], ["C", 0.5, 0.1667, 0.5184], ["C", 0.6667, 0.5, 0.5184], ["C", 0.8333, 0.8333, 0.5184], ["C", 0.6667, 1.0, 0.5184], ["C", 0.8333, 0.3333, 0.5184], ["C", 0.0, 0.6667, 0.5184], ["C", 0.0, 0.1667, 0.5184], ["Si", 0.1667, 0.5, 0.478], ["Si", 0.3333, 0.8333, 0.478], ["Si", 0.1667, 1.0, 0.478], ["Si", 0.3333, 0.3333, 0.478], ["Si", 0.5, 0.6667, 0.478], ["Si", 0.5, 0.1667, 0.478], ["Si", 0.6667, 0.5, 0.478], ["Si", 0.8333, 0.8333, 0.478], ["Si", 0.6667, 1.0, 0.478], ["Si", 0.8333, 0.3333, 0.478], ["Si", 0.0, 0.6667, 0.478], ["Si", 0.0, 0.1667, 0.478], ["C", 0.1667, 0.6667, 0.4645], ["C", 0.3333, 0.0, 0.4645], ["C", 0.1667, 0.1667, 0.4645], ["C", 0.3333, 0.5, 0.4645], ["C", 0.5, 0.8333, 0.4645], ["C", 0.5, 0.3333, 0.4645], ["C", 0.6667, 0.6667, 0.4645], ["C", 0.8333, 0.0, 0.4645], ["C", 0.6667, 0.1667, 0.4645], ["C", 0.8333, 0.5, 0.4645], ["C", 0.0, 0.8333, 0.4645], ["C", 0.0, 0.3333, 0.4645], ["Si", 0.1667, 0.6667, 0.4242], ["Si", 0.3333, 0.0, 0.4242], ["Si", 0.1667, 0.1667, 0.4242], ["Si", 0.3333, 0.5, 0.4242], ["Si", 0.5, 0.8333, 0.4242], ["Si", 0.5, 0.3333, 0.4242], ["Si", 0.6667, 0.6667, 0.4242], ["Si", 0.8333, 0.0, 0.4242], ["Si", 0.6667, 0.1667, 0.4242], ["Si", 0.8333, 0.5, 0.4242], ["Si", 0.0, 0.8333, 0.4242], ["Si", 0.0, 0.3333, 0.4242], ["C", 1.0, 0.5, 0.4108], ["C", 0.1667, 0.8333, 0.4108], ["C", 0.0, 0.0, 0.4108], ["C", 0.1667, 0.3333, 0.4108], ["C", 0.3333, 0.6667, 0.4108], ["C", 0.3333, 0.1667, 0.4108], ["C", 0.5, 0.5, 0.4108], ["C", 0.6667, 0.8333, 0.4108], ["C", 0.5, 1.0, 0.4108], ["C", 0.6667, 0.3333, 0.4108], ["C", 0.8333, 0.6667, 0.4108], ["C", 0.8333, 0.1667, 0.4108], ["Si", 1.0, 0.5, 0.3704], ["Si", 0.1667, 0.8333, 0.3704], ["Si", 0.0, 0.0, 0.3704], ["Si", 0.1667, 0.3333, 0.3704], ["Si", 0.3333, 0.6667, 0.3704], ["Si", 0.3333, 0.1667, 0.3704], ["Si", 0.5, 0.5, 0.3704], ["Si", 0.6667, 0.8333, 0.3704], ["Si", 0.5, 1.0, 0.3704], ["Si", 0.6667, 0.3333, 0.3704], ["Si", 0.8333, 0.6667, 0.3704], ["Si", 0.8333, 0.1667, 0.3704], ["C", 0.1667, 0.6667, 0.3569], ["C", 0.3333, 0.0, 0.3569], ["C", 0.1667, 0.1667, 0.3569], ["C", 0.3333, 0.5, 0.3569], ["C", 0.5, 0.8333, 0.3569], ["C", 0.5, 0.3333, 0.3569], ["C", 0.6667, 0.6667, 0.3569], ["C", 0.8333, 0.0, 0.3569], ["C", 0.6667, 0.1667, 0.3569], ["C", 0.8333, 0.5, 0.3569], ["C", 0.0, 0.8333, 0.3569], ["C", 0.0, 0.3333, 0.3569], ["H", 0.1667, 0.6667, 0.334], ["H", 0.3333, 0.0, 0.334], ["H", 0.1667, 0.1667, 0.334], ["H", 0.3333, 0.5, 0.334], ["H", 0.5, 0.8333, 0.334], ["H", 0.5, 0.3333, 0.334], ["H", 0.6667, 0.6667, 0.334], ["H", 0.8333, 0.0, 0.334], ["H", 0.6667, 0.1667, 0.334], ["H", 0.8333, 0.5, 0.334], ["H", 0.0, 0.8333, 0.334], ["H", 0.0, 0.3333, 0.334], ["Si", 0.9919, 0.4922, 0.0006], ["Si", 0.165, 0.833, 0.9995], ["Si", 0.9991, 0.0001, 0.0007], ["Si", 0.1717, 0.3388, 0.0006], ["Si", 0.3305, 0.6671, 0.0003], ["Si", 0.3312, 0.1696, 0.9997], ["Si", 0.5054, 0.4979, 0.0002], ["Si", 0.6645, 0.8318, 0.9991], ["Si", 0.4974, 0.9985, 0.9993], ["Si", 0.6641, 0.3256, 0.0015], ["Si", 0.8321, 0.6611, 0.9998], ["Si", 0.8356, 0.1639, 0.9988], ["C", 0.1621, 0.6639, 0.013], ["C", 0.3319, 0.0007, 0.0127], ["C", 0.1655, 0.1679, 0.0136], ["C", 0.3388, 0.5034, 0.0132], ["C", 0.4983, 0.8326, 0.0128], ["C", 0.4993, 0.3308, 0.014], ["C", 0.6682, 0.667, 0.0129], ["C", 0.8313, 0.9973, 0.0132], ["C", 0.6675, 0.1611, 0.0133], ["C", 0.8294, 0.4959, 0.0141], ["C", 0.9985, 0.8314, 0.0128], ["C", 0.0002, 0.3308, 0.0133], ["Si", 0.1657, 0.6662, 0.0535], ["Si", 0.3331, 0.0002, 0.0534], ["Si", 0.1664, 0.1669, 0.0538], ["Si", 0.3347, 0.5009, 0.0537], ["Si", 0.5, 0.8333, 0.0534], ["Si", 0.4996, 0.3328, 0.0539], ["Si", 0.6671, 0.6669, 0.0535], ["Si", 0.8325, 0.9995, 0.0535], ["Si", 0.667, 0.1651, 0.0536], ["Si", 0.8326, 0.4995, 0.054], ["Si", 0.9996, 0.8327, 0.0535], ["Si", 0.9996, 0.3323, 0.0536], ["C", 0.1667, 0.5, 0.0671], ["C", 0.3333, 0.8333, 0.0671], ["C", 0.1667, 1.0, 0.0671], ["C", 0.3333, 0.3333, 0.0671], ["C", 0.5, 0.6667, 0.0671], ["C", 0.5, 0.1667, 0.0671], ["C", 0.6667, 0.5, 0.0671], ["C", 0.8333, 0.8333, 0.0671], ["C", 0.6667, 1.0, 0.0671], ["C", 0.8333, 0.3333, 0.0671], ["C", 0.0, 0.6667, 0.0671], ["C", 0.0, 0.1667, 0.0671], ["Si", 0.1667, 0.5, 0.1076], ["Si", 0.3333, 0.8333, 0.1076], ["Si", 0.1667, 1.0, 0.1076], ["Si", 0.3333, 0.3333, 0.1076], ["Si", 0.5, 0.6667, 0.1076], ["Si", 0.5, 0.1667, 0.1076], ["Si", 0.6667, 0.5, 0.1076], ["Si", 0.8333, 0.8333, 0.1076], ["Si", 0.6667, 1.0, 0.1076], ["Si", 0.8333, 0.3333, 0.1076], ["Si", 0.0, 0.6667, 0.1076], ["Si", 0.0, 0.1667, 0.1076], ["C", 0.1667, 0.6667, 0.1211], ["C", 0.3333, 0.0, 0.1211], ["C", 0.1667, 0.1667, 0.1211], ["C", 0.3333, 0.5, 0.1211], ["C", 0.5, 0.8333, 0.1211], ["C", 0.5, 0.3333, 0.1211], ["C", 0.6667, 0.6667, 0.1211], ["C", 0.8333, 0.0, 0.1211], ["C", 0.6667, 0.1667, 0.1211], ["C", 0.8333, 0.5, 0.1211], ["C", 0.0, 0.8333, 0.1211], ["C", 0.0, 0.3333, 0.1211], ["Si", 0.1667, 0.6667, 0.1614], ["Si", 0.3333, 0.0, 0.1614], ["Si", 0.1667, 0.1667, 0.1614], ["Si", 0.3333, 0.5, 0.1614], ["Si", 0.5, 0.8333, 0.1614], ["Si", 0.5, 0.3333, 0.1614], ["Si", 0.6667, 0.6667, 0.1614], ["Si", 0.8333, 0.0, 0.1614], ["Si", 0.6667, 0.1667, 0.1614], ["Si", 0.8333, 0.5, 0.1614], ["Si", 0.0, 0.8333, 0.1614], ["Si", 0.0, 0.3333, 0.1614], ["C", 1.0, 0.5, 0.1747], ["C", 0.1667, 0.8333, 0.1747], ["C", 0.0, 0.0, 0.1747], ["C", 0.1667, 0.3333, 0.1747], ["C", 0.3333, 0.6667, 0.1747], ["C", 0.3333, 0.1667, 0.1747], ["C", 0.5, 0.5, 0.1747], ["C", 0.6667, 0.8333, 0.1747], ["C", 0.5, 1.0, 0.1747], ["C", 0.6667, 0.3333, 0.1747], ["C", 0.8333, 0.6667, 0.1747], ["C", 0.8333, 0.1667, 0.1747], ["Si", 1.0, 0.5, 0.2152], ["Si", 0.1667, 0.8333, 0.2152], ["Si", 0.0, 0.0, 0.2152], ["Si", 0.1667, 0.3333, 0.2152], ["Si", 0.3333, 0.6667, 0.2152], ["Si", 0.3333, 0.1667, 0.2152], ["Si", 0.5, 0.5, 0.2152], ["Si", 0.6667, 0.8333, 0.2152], ["Si", 0.5, 1.0, 0.2152], ["Si", 0.6667, 0.3333, 0.2152], ["Si", 0.8333, 0.6667, 0.2152], ["Si", 0.8333, 0.1667, 0.2152], ["C", 0.1667, 0.6667, 0.2287], ["C", 0.3333, 0.0, 0.2287], ["C", 0.1667, 0.1667, 0.2287], ["C", 0.3333, 0.5, 0.2287], ["C", 0.5, 0.8333, 0.2287], ["C", 0.5, 0.3333, 0.2287], ["C", 0.6667, 0.6667, 0.2287], ["C", 0.8333, 0.0, 0.2287], ["C", 0.6667, 0.1667, 0.2287], ["C", 0.8333, 0.5, 0.2287], ["C", 0.0, 0.8333, 0.2287], ["C", 0.0, 0.3333, 0.2287], ["H", 0.1667, 0.6667, 0.2515], ["H", 0.3333, 0.0, 0.2515], ["H", 0.1667, 0.1667, 0.2515], ["H", 0.3333, 0.5, 0.2515], ["H", 0.5, 0.8333, 0.2515], ["H", 0.5, 0.3333, 0.2515], ["H", 0.6667, 0.6667, 0.2515], ["H", 0.8333, 0.0, 0.2515], ["H", 0.6667, 0.1667, 0.2515], ["H", 0.8333, 0.5, 0.2515], ["H", 0.0, 0.8333, 0.2515], ["H", 0.0, 0.3333, 0.2515], ["O", 0.3824, 0.7298, 0.8095], ["O", 0.3246, 0.1731, 0.8524], ["O", 0.3253, 0.1795, 0.9648], ["O", 0.1901, 0.3604, 0.9658], ["La", 0.9458, 0.0647, 0.7686], ["La", 0.5447, 0.1726, 0.8584], ["O", 0.9982, 0.0039, 0.9657], ["La", 0.7034, 0.9447, 0.6454], ["O", 0.0376, 0.2091, 0.8353], ["O", 0.024, 0.723, 0.6774], ["O", 0.8812, 0.1426, 0.8965], ["La", 0.085, 0.9617, 0.6519], ["O", 0.6612, 0.8309, 0.9636], ["O", 0.2535, 0.1818, 0.6728], ["O", 0.7704, 0.9949, 0.7326], ["O", 0.3351, 0.9208, 0.6867], ["O", 0.8772, 0.9295, 0.6793], ["O", 0.6668, 0.3175, 0.7545], ["Mg", 0.4035, 0.3762, 0.8627], ["O", 0.6633, 0.3286, 0.6216], ["La", 0.0629, 0.4302, 0.727], ["La", 0.0564, 0.8018, 0.7929], ["O", 0.1727, 0.4646, 0.9093], ["O", 0.371, 0.1705, 0.7299], ["Mg", 0.5481, 0.3698, 0.7208], ["O", 0.8444, 0.157, 0.9632], ["Mg", 0.8002, 0.5335, 0.756], ["O", 0.3207, 0.6697, 0.9649], ["O", 0.0796, 0.9758, 0.9098], ["O", 0.8358, 0.653, 0.8968], ["La", 0.4054, 0.7259, 0.8649], ["O", 0.5094, 0.7614, 0.7442], ["O", 0.1705, 0.8356, 0.621], ["La", 0.2103, 0.4407, 0.803], ["O", 0.8301, 0.6497, 0.9642], ["O", 0.0002, 0.5047, 0.622], ["O", 0.1554, 0.066, 0.7912], ["O", 0.4024, 0.4222, 0.7857], ["O", 0.6174, 0.464, 0.8459], ["La", 0.3194, 0.0277, 0.9327], ["Mg", 0.8908, 0.0947, 0.7], ["Mg", 0.2485, 0.2333, 0.7119], ["O", 0.2468, 0.5428, 0.7571], ["O", 0.1195, 0.4547, 0.6745], ["Mg", 0.4265, 0.5384, 0.7462], ["O", 0.1654, 0.8337, 0.9641], ["O", 0.5225, 0.4947, 0.9649], ["O", 0.0358, 0.598, 0.8509], ["O", 0.5692, 0.9638, 0.8543], ["O", 0.5113, 0.5046, 0.6214], ["O", 0.8294, 0.5693, 0.799], ["La", 0.3961, 0.1737, 0.7767], ["O", 0.9729, 0.4773, 0.9659], ["O", 0.3502, 0.6626, 0.621], ["La", 0.543, 0.9652, 0.7147], ["O", 0.9612, 0.9967, 0.6184], ["Mg", 0.5452, 0.9314, 0.8121], ["La", 0.8152, 0.5252, 0.6528], ["O", 0.3015, 0.4795, 0.8504], ["La", 0.4814, 0.1619, 0.6555], ["La", 0.1227, 0.8401, 0.7207], ["O", 0.4903, 0.9958, 0.964], ["La", 0.0685, 0.8106, 0.8751], ["Mg", 0.8264, 0.5071, 0.8401], ["La", 0.809, 0.9886, 0.8517], ["La", 0.2319, 0.7127, 0.6555], ["O", 0.6366, 0.5611, 0.7455], ["O", 0.9892, 0.309, 0.7743], ["La", 0.6207, 0.6028, 0.8056], ["O", 0.8415, 0.1761, 0.6208], ["O", 0.8351, 0.688, 0.6207], ["La", 0.6615, 0.0317, 0.9303], ["O", 0.7521, 0.016, 0.8026], ["O", 0.6572, 0.3053, 0.9672], ["Mg", 0.009, 0.3415, 0.6396], ["O", 0.1667, 0.334, 0.6208], ["O", 0.9381, 0.8368, 0.7548], ["O", 0.6098, 0.7716, 0.9031], ["O", 0.5521, 0.8016, 0.6824], ["La", 0.3472, 0.4298, 0.6578], ["O", 0.9956, 0.6052, 0.7401], ["La", 0.7046, 0.7636, 0.7163], ["La", 0.1243, 0.631, 0.9364], ["Mg", 0.1435, 0.1024, 0.8321], ["La", 0.662, 0.4239, 0.9312], ["La", 0.4212, 0.5752, 0.934], ["O", 0.2767, 0.8189, 0.8977], ["La", 0.7706, 0.2595, 0.7928], ["O", 0.2694, 0.8733, 0.7621], ["O", 0.6152, 0.3824, 0.6813], ["O", 0.4952, 0.4549, 0.9], ["Mg", 0.6541, 0.6275, 0.878], ["O", 0.9912, 0.8937, 0.8366], ["O", 0.7925, 0.3097, 0.8433], ["La", 0.0278, 0.3712, 0.8682], ["O", 0.3268, 0.156, 0.6205], ["O", 0.5641, 0.1756, 0.9088], ["O", 0.0613, 0.2017, 0.7238], ["O", 0.6384, 0.7376, 0.8447], ["La", 0.8458, 0.8214, 0.9344], ["O", 0.5116, 0.9948, 0.6221], ["O", 0.7309, 0.1112, 0.6805], ["La", 0.0652, 0.1981, 0.9336], ["O", 0.526, 0.1028, 0.8062], ["O", 0.3919, 0.4394, 0.7098], ["Mg", 0.3496, 0.7447, 0.7682]]}, "definitions": "The barrier for holes is the channel's valence edge less the insulator's, and that for electrons is the insulator's conduction edge less the channel's. By our own rule, the glass's valence edge passes over one filled level for every 20 anions, which in oxides usually puts it 0.2 to 0.7 eV under the highest, and with nitrogen can put it further. Its conduction edge passes over up to as many empty levels that are spread over fewer than ten atoms.", "run_times": ["r²SCAN and HSE06 on the channel's crystal (8 atoms): 8 s on 16 vCPUs (Intel Xeon).", "melt, quench and vibrations of the glass with PET-MAD, 6 runs (101 atoms): 1,826 to 1,907 s each on 4 vCPUs (AMD EPYC).", "r²SCAN relaxation of the glass in the DFT code, 6 runs (101 atoms): 114 to 884 s each on 16 vCPUs (AMD EPYC, Intel Xeon).", "levels of the glass in the DFT code, once with HSE06 and twice with dielectric-dependent PBE0, 6 runs (101 atoms): 288 to 979 s each on 16 vCPUs (AMD EPYC, Intel Xeon).", "melt and quench of the insulator on the channel with PET-MAD, 10 runs (274 atoms): 724 to 2,111 s each on 16 vCPUs (AMD EPYC, Intel Xeon).", "r²SCAN relaxation of the stack in the DFT code, 10 runs (370 atoms): 243 to 831 s each on 16 vCPUs (AMD EPYC, Intel Xeon)."]}